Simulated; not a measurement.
{"formula": "Ba4SrSn5O15", "space_group": "P4/mmm", "property": "Bader charges", "method": {"name": "r²SCAN, with Bader's analysis of the density", "program": "our DFT code", "known_error": "In our tests on over 100 crystals, our DFT code's and VASP's mean charges of an element differed by 0.01 e in the median, and by about 0.3 e at most, in perchlorates, where our DFT code's match a calculation with all the electrons."}, "notes": ["A Bader charge is not an oxidation state: in a salt it's usually smaller, and in an alloy it also counts how the atoms share the space.", "Our own script averages the atoms' charges, and gives any maximum of the density on a bond between two like atoms of a non-metal or metalloid to those atoms.", "The values leave out spin–orbit coupling.", "The remaining notes are on the crystal's structure and ground state.", "The gap of an oxide of Zn, Cd, In or tetravalent Sn in r²SCAN is often half the real one."], "values": {"mean_charges_e": {"Ba": 1.58, "Sr": 1.65, "Sn": 2.6, "O": -1.4}, "mean_basin_volumes_Å3": {"Ba": 21.6, "Sr": 16.8, "Sn": 9.4, "O": 13.2}}, "structure": {"cell": {"a": 4.117, "c": 20.585}, "sites": [["Ba", "2g", 0, 0, 0.1979], ["Ba", "2g", 0, 0, 0.3994], ["Sr", "1a", 0, 0, 0], ["Sn", "1d", 0.5, 0.5, 0.5], ["Sn", "2h", 0.5, 0.5, 0.098], ["Sn", "2h", 0.5, 0.5, 0.2989], ["O", "1c", 0.5, 0.5, 0], ["O", "2e", 0, 0.5, 0.5], ["O", "2h", 0.5, 0.5, 0.1985], ["O", "2h", 0.5, 0.5, 0.3995], ["O", "4i", 0, 0.5, 0.0963], ["O", "4i", 0, 0.5, 0.2988]], "relaxed_in": "r²SCAN", "starting_structure": "a calculated one from the Materials Project"}, "ground_state": {"method": "r²SCAN", "program": "our DFT code", "energy_above_hull_meV_per_atom": 7, "magnetic_order": "none"}, "run_times": {"this_property": ["Our DFT code, r²SCAN single point with Bader charges (25 atoms, 128 k-points): 45 s on 4 vCPUs (AMD EPYC)."]}}